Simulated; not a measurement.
{"material": "amorphous Ga₀.₇Nb₀.₃O₁.₈ on Si", "family": "amorphous insulators on silicon, germanium and other cubic channels", "design": {"channel": "Si", "host": "Ga", "guest": "Nb", "share": 0.3, "nitrogen": 0}, "what": "one periodic stack of amorphous Ga₀.₇Nb₀.₃O₁.₈ and Si(001), with two interfaces", "formula": "Ga31Nb13O95Si88", "method": "A stack is periodic, with two abrupt interfaces on Si(001), and has no native oxide, interlayer, hydrogen or fixed charge. The insulator has just enough extra anions to take the electrons of the faces' cut bonds. The insulator was melted and quenched between the faces by the learned potential PET-MAD, with every mass set to 25 u, under restraints that keep the channel whole, its back bonds free of anions, the anions apart and the film unpolarised. Then r²SCAN relaxed it for up to about eight steps at one k-point, with the channel's inner planes held, and lined up the two sides by the potentials at their atoms. The insulator's edges are medians over 6 cells of the glass alone, which PET-MAD quenched and r²SCAN relaxed. They are from PBE0 with 1/ε∞ of exact exchange, in one snapshot of PET-MAD's zero-point and 300 K vibrations. The channel's edges are HSE06's at r²SCAN's lattice, with the valence edge raised as spin–orbit coupling raises r²SCAN's. The code is our DFT code, but for the channel's lattice and spin–orbit shift and the glass's ε∞, which are VASP's.", "check_against_measurements": {"summary": "This method failed its check, against internal photoemission from one group on 12 channels and photoemission from seven groups on silicon. Between channels, a change in the insulator's conduction edge over the channel's valence edge was 0.68 eV off (root mean square), where 0.5 was allowed and predicting no change gives 0.70. A change of insulator was 0.69 eV off for electrons, against 0.64, and 0.87 for holes, against 0.92. Without silica, both were about twice as far off as predicting no change. Against internal photoemission, the conduction edges of insulators other than silica lay 0.5 eV too low on silicon, on average, and 0.5 eV too high on germanium. Barriers for holes were 0.7 eV too high on average, and Al₂O₃'s and HfO₂'s on silicon 0.9 to 2.3 eV too high. Nine of the alloy channels weren't compared, SiGe among them. The channel's gap, which the barrier for electrons subtracts, is unchecked, as are the density, the permittivity and the bonds.", "properties": {}}, "caveats": ["The potential feels no long-range field, and it sets where the ions near the interface end up, and so the interface's dipole. Melting eight pairs again in r²SCAN moved their mean barriers by up to 0.7 eV, and the standard errors leave that out.", "A stack has a gap if r²SCAN gives it over 0.3 eV at its one k-point. The others are averaged in, and the mean is unsound if they are the majority.", "By our own rule, a cell is partly crystallised if its cations' strongest Bragg peak is over half a perfect crystal's. Glassy ones have 0.15 to 0.4 of it, and some lie between.", "The hybrid's gaps of these glasses can miss those of real films by about 2 eV either way. Silica's is 9.9 eV against a measured 8.9 (Afanas'ev and Stesmans, 2000)."], "this_stack": {"electron_barrier_ev": null, "hole_barrier_ev": null, "r2scan_gap_at_one_k_point_ev": 0.07}, "mean_of_all_stacks": {"electron_barrier_ev": null, "hole_barrier_ev": null, "percent_with_a_gap": 30.0}, "partly_crystallised": false, "strongest_bragg_peak_of_the_cations": 0.202, "mean_atom_of_the_channel_faces": {"bonds_to_insulator_anions": 2.062, "bonds_to_insulator_cations": 0.0, "bonds_along_the_face": 0.0, "share_with_under_four_bonds": 0.0}, "largest_force_left_ev_angstrom": 0.168, "quench_ps": 14.7, "structure_from_learned_potential": {"lattice_angstrom": [[10.88, 0.0, 0.0], [0.0, 10.88, 0.0], [0.0, 0.0, 33.126]], "sites_fractional": [["Si", 0.0205, 0.0332, 0.4111], ["Si", 0.2404, 0.2234, 0.4111], ["Si", 0.9659, 0.4592, 0.4195], ["Si", 0.2712, 0.7738, 0.4116], ["Si", 0.4835, 0.9795, 0.4128], ["Si", 0.7365, 0.2752, 0.4099], ["Si", 0.5186, 0.5208, 0.4108], ["Si", 0.7157, 0.7342, 0.4084], ["Si", 0.1199, 0.3704, 0.3745], ["Si", 0.3776, 0.1204, 0.3689], ["Si", 0.1217, 0.8781, 0.3717], ["Si", 0.3695, 0.6244, 0.3712], ["Si", 0.6195, 0.3866, 0.365], ["Si", 0.8641, 0.1311, 0.3726], ["Si", 0.6187, 0.8763, 0.3674], ["Si", 0.8762, 0.6212, 0.3756], ["Si", 0.9972, 0.2496, 0.33], ["Si", 0.2488, 0.9974, 0.3284], ["Si", 0.9976, 0.7479, 0.3315], ["Si", 0.2442, 0.4965, 0.331], ["Si", 0.4986, 0.2499, 0.3281], ["Si", 0.7505, 0.001, 0.3293], ["Si", 0.4942, 0.747, 0.328], ["Si", 0.7556, 0.5065, 0.3283], ["Si", 0.125, 0.125, 0.2874], ["Si", 0.375, 0.375, 0.2874], ["Si", 0.125, 0.625, 0.2874], ["Si", 0.375, 0.875, 0.2874], ["Si", 0.625, 0.125, 0.2874], ["Si", 0.875, 0.375, 0.2874], ["Si", 0.625, 0.625, 0.2874], ["Si", 0.875, 0.875, 0.2874], ["Si", 0.0, 0.0, 0.2463], ["Si", 0.25, 0.25, 0.2463], ["Si", 0.0, 0.5, 0.2463], ["Si", 0.25, 0.75, 0.2463], ["Si", 0.5, 0.0, 0.2463], ["Si", 0.75, 0.25, 0.2463], ["Si", 0.5, 0.5, 0.2463], ["Si", 0.75, 0.75, 0.2463], ["Si", 0.125, 0.375, 0.2053], ["Si", 0.375, 0.125, 0.2053], ["Si", 0.125, 0.875, 0.2053], ["Si", 0.375, 0.625, 0.2053], ["Si", 0.625, 0.375, 0.2053], ["Si", 0.875, 0.125, 0.2053], ["Si", 0.625, 0.875, 0.2053], ["Si", 0.875, 0.625, 0.2053], ["Si", 0.0, 0.25, 0.1642], ["Si", 0.25, 0.0, 0.1642], ["Si", 0.0, 0.75, 0.1642], ["Si", 0.25, 0.5, 0.1642], ["Si", 0.5, 0.25, 0.1642], ["Si", 0.75, 0.0, 0.1642], ["Si", 0.5, 0.75, 0.1642], ["Si", 0.75, 0.5, 0.1642], ["Si", 0.125, 0.125, 0.1232], ["Si", 0.375, 0.375, 0.1232], ["Si", 0.125, 0.625, 0.1232], ["Si", 0.375, 0.875, 0.1232], ["Si", 0.625, 0.125, 0.1232], ["Si", 0.875, 0.375, 0.1232], ["Si", 0.625, 0.625, 0.1232], ["Si", 0.875, 0.875, 0.1232], ["Si", 0.0018, 0.0021, 0.0817], ["Si", 0.2492, 0.2472, 0.08], ["Si", 0.0031, 0.496, 0.081], ["Si", 0.2532, 0.7492, 0.0803], ["Si", 0.501, 0.9974, 0.081], ["Si", 0.7579, 0.2455, 0.08], ["Si", 0.4997, 0.5015, 0.0824], ["Si", 0.7474, 0.7507, 0.0834], ["Si", 0.1228, 0.3695, 0.0363], ["Si", 0.3775, 0.1193, 0.039], ["Si", 0.1182, 0.8697, 0.0424], ["Si", 0.3811, 0.6276, 0.0382], ["Si", 0.6305, 0.3776, 0.0431], ["Si", 0.8869, 0.1216, 0.0355], ["Si", 0.6237, 0.8696, 0.04], ["Si", 0.8759, 0.6277, 0.0445], ["Si", 0.0481, 0.2096, 0.9909], ["Si", 0.2941, 0.0383, 0.9786], ["Si", 0.9686, 0.7748, 0.0032], ["Si", 0.2709, 0.482, 0.0005], ["Si", 0.4825, 0.2794, 0.004], ["Si", 0.7638, 0.9775, 0.0002], ["Si", 0.5347, 0.7192, 0.9955], ["Si", 0.7446, 0.5137, 0.0031], ["O", 0.3693, 0.6058, 0.8837], ["Ga", 0.8503, 0.6287, 0.5875], ["O", 0.9912, 0.8516, 0.7554], ["O", 0.8711, 0.5466, 0.5428], ["O", 0.7658, 0.2622, 0.6463], ["O", 0.736, 0.8176, 0.4486], ["Ga", 0.2637, 0.9455, 0.6685], ["Ga", 0.2396, 0.9579, 0.5623], ["O", 0.481, 0.1453, 0.7677], ["O", 0.6459, 0.6185, 0.9884], ["O", 0.5668, 0.4947, 0.9208], ["O", 0.9276, 0.7205, 0.6319], ["O", 0.9831, 0.7279, 0.4769], ["O", 0.2225, 0.7263, 0.7577], ["Ga", 0.8198, 0.2287, 0.7765], ["O", 0.1516, 0.7054, 0.8973], ["Ga", 0.5642, 0.7806, 0.7713], ["Nb", 0.2245, 0.5372, 0.8979], ["O", 0.636, 0.2082, 0.897], ["O", 0.627, 0.9217, 0.7476], ["O", 0.1533, 0.4299, 0.8525], ["Ga", 0.5211, 0.6556, 0.906], ["Ga", 0.9971, 0.5745, 0.5088], ["O", 0.8991, 0.0977, 0.8639], ["O", 0.2503, 0.8961, 0.9718], ["O", 0.4799, 0.7064, 0.7299], ["O", 0.0075, 0.5123, 0.9016], ["O", 0.3429, 0.9482, 0.7245], ["O", 0.5611, 0.9762, 0.8841], ["O", 0.6549, 0.0077, 0.5447], ["O", 0.7016, 0.9992, 0.6262], ["O", 0.8127, 0.4433, 0.966], ["O", 0.563, 0.4005, 0.7625], ["O", 0.8537, 0.3565, 0.8753], ["Ga", 0.9858, 0.6838, 0.9131], ["O", 0.2652, 0.1131, 0.662], ["Ga", 0.1964, 0.8643, 0.9199], ["O", 0.874, 0.9272, 0.5241], ["O", 0.7416, 0.215, 0.7272], ["O", 0.3964, 0.0641, 0.9438], ["Ga", 0.4861, 0.2922, 0.4628], ["O", 0.775, 0.5088, 0.7053], ["Ga", 0.0938, 0.7513, 0.7253], ["O", 0.0185, 0.3368, 0.7039], ["Nb", 0.4283, 0.9764, 0.852], ["O", 0.4839, 0.2123, 0.5131], ["O", 0.2006, 0.8861, 0.6112], ["O", 0.3859, 0.9455, 0.5358], ["Ga", 0.699, 0.4159, 0.6566], ["O", 0.9753, 0.1634, 0.5404], ["O", 0.8603, 0.7477, 0.8857], ["O", 0.3732, 0.589, 0.66], ["O", 0.6634, 0.6465, 0.786], ["O", 0.7806, 0.5374, 0.6292], ["Ga", 0.5325, 0.0076, 0.6321], ["O", 0.0765, 0.4542, 0.7759], ["O", 0.7535, 0.7754, 0.5785], ["Ga", 0.4959, 0.0222, 0.7315], ["Ga", 0.2803, 0.8734, 0.7717], ["Ga", 0.2131, 0.3493, 0.7609], ["O", 0.2066, 0.121, 0.5755], ["O", 0.2272, 0.5198, 0.9537], ["Ga", 0.8006, 0.6632, 0.6699], ["O", 0.5348, 0.2506, 0.9582], ["O", 0.9642, 0.9892, 0.456], ["Nb", 0.5097, 0.0467, 0.5165], ["Ga", 0.7699, 0.2038, 0.8633], ["O", 0.9504, 0.9743, 0.6021], ["Ga", 0.3826, 0.419, 0.6681], ["Ga", 0.1601, 0.2652, 0.6687], ["Nb", 0.7868, 0.9357, 0.5762], ["O", 0.129, 0.1283, 0.4259], ["O", 0.2354, 0.727, 0.4554], ["O", 0.3768, 0.3797, 0.9911], ["Ga", 0.872, 0.8459, 0.4749], ["O", 0.5343, 0.3707, 0.8492], ["Nb", 0.0605, 0.0997, 0.8064], ["O", 0.2644, 0.3564, 0.708], ["Ga", 0.3225, 0.1792, 0.6116], ["Nb", 0.7718, 0.7132, 0.8389], ["Nb", 0.834, 0.8991, 0.7464], ["Nb", 0.5129, 0.284, 0.7982], ["Ga", 0.9107, 0.3909, 0.9272], ["O", 0.1363, 0.9261, 0.519], ["O", 0.906, 0.0736, 0.7773], ["O", 0.4927, 0.7515, 0.9493], ["O", 0.1269, 0.645, 0.5357], ["Nb", 0.5124, 0.3464, 0.905], ["O", 0.8488, 0.3645, 0.4257], ["O", 0.8654, 0.8725, 0.9869], ["O", 0.327, 0.2534, 0.4489], ["O", 0.3969, 0.1469, 0.847], ["O", 0.6188, 0.705, 0.8643], ["Nb", 0.7378, 0.1294, 0.6796], ["O", 0.5214, 0.0095, 0.4607], ["O", 0.0198, 0.4832, 0.4635], ["Ga", 0.0387, 0.1434, 0.5901], ["O", 0.9939, 0.2422, 0.9422], ["O", 0.3115, 0.8981, 0.8802], ["O", 0.6303, 0.7024, 0.6591], ["O", 0.8021, 0.763, 0.7154], ["O", 0.4372, 0.8689, 0.8018], ["O", 0.3309, 0.3377, 0.8018], ["O", 0.6369, 0.2322, 0.4435], ["O", 0.2863, 0.3341, 0.6309], ["O", 0.5442, 0.3918, 0.6714], ["O", 0.9582, 0.2756, 0.8126], ["O", 0.5615, 0.0845, 0.6833], ["Nb", 0.9797, 0.4326, 0.8355], ["O", 0.1713, 0.9691, 0.8027], ["O", 0.0223, 0.7011, 0.9652], ["Ga", 0.0417, 0.8481, 0.6292], ["O", 0.8926, 0.5811, 0.8268], ["O", 0.0129, 0.611, 0.7086], ["Ga", 0.0065, 0.0346, 0.5094], ["O", 0.7846, 0.8475, 0.8054], ["O", 0.4626, 0.1051, 0.5955], ["O", 0.4845, 0.4552, 0.4527], ["O", 0.1201, 0.8551, 0.6809], ["O", 0.6968, 0.0328, 0.9611], ["O", 0.1345, 0.1674, 0.8594], ["Ga", 0.6906, 0.5073, 0.7559], ["Ga", 0.0229, 0.1063, 0.9015], ["Ga", 0.1421, 0.7632, 0.4982], ["O", 0.058, 0.9522, 0.9141], ["O", 0.1674, 0.1273, 0.976], ["O", 0.691, 0.2175, 0.8132], ["O", 0.3752, 0.8794, 0.4187], ["O", 0.6173, 0.6291, 0.4216], ["O", 0.8462, 0.0067, 0.6988], ["Ga", 0.565, 0.0811, 0.9329], ["O", 0.8304, 0.4141, 0.7724], ["O", 0.3328, 0.3554, 0.8978], ["Nb", 0.9591, 0.4642, 0.7307], ["Nb", 0.4731, 0.7176, 0.6747], ["Ga", 0.2693, 0.2724, 0.852], ["O", 0.0328, 0.2206, 0.6367], ["O", 0.4274, 0.8802, 0.6515], ["O", 0.146, 0.1941, 0.7709]]}, "structure_after_r2scan": {"lattice_angstrom": [[10.88, 0.0, 0.0], [0.0, 10.88, 0.0], [0.0, 0.0, 33.126]], "sites_fractional": [["Si", 0.0214, 0.0338, 0.4116], ["Si", 0.2419, 0.2232, 0.4107], ["Si", 0.9663, 0.4609, 0.4191], ["Si", 0.2715, 0.774, 0.4112], ["Si", 0.4837, 0.9786, 0.4107], ["Si", 0.7398, 0.2751, 0.4088], ["Si", 0.5204, 0.5207, 0.4101], ["Si", 0.7175, 0.7332, 0.408], ["Si", 0.121, 0.3718, 0.3751], ["Si", 0.3786, 0.1219, 0.3684], ["Si", 0.1206, 0.8776, 0.3723], ["Si", 0.3701, 0.6243, 0.3713], ["Si", 0.6206, 0.3863, 0.3645], ["Si", 0.8658, 0.13, 0.3727], ["Si", 0.621, 0.8753, 0.367], ["Si", 0.8774, 0.6211, 0.3756], ["Si", 0.9986, 0.2501, 0.3303], ["Si", 0.2489, 0.9972, 0.3287], ["Si", 0.9978, 0.7479, 0.3311], ["Si", 0.2448, 0.4968, 0.3309], ["Si", 0.4993, 0.2504, 0.3276], ["Si", 0.7513, 0.001, 0.329], ["Si", 0.4946, 0.7468, 0.328], ["Si", 0.7561, 0.5069, 0.3281], ["Si", 0.125, 0.125, 0.2874], ["Si", 0.375, 0.375, 0.2874], ["Si", 0.125, 0.625, 0.2874], ["Si", 0.375, 0.875, 0.2874], ["Si", 0.625, 0.125, 0.2874], ["Si", 0.875, 0.375, 0.2874], ["Si", 0.625, 0.625, 0.2874], ["Si", 0.875, 0.875, 0.2874], ["Si", 0.0, 0.0, 0.2463], ["Si", 0.25, 0.25, 0.2463], ["Si", 0.0, 0.5, 0.2463], ["Si", 0.25, 0.75, 0.2463], ["Si", 0.5, 0.0, 0.2463], ["Si", 0.75, 0.25, 0.2463], ["Si", 0.5, 0.5, 0.2463], ["Si", 0.75, 0.75, 0.2463], ["Si", 0.125, 0.375, 0.2053], ["Si", 0.375, 0.125, 0.2053], ["Si", 0.125, 0.875, 0.2053], ["Si", 0.375, 0.625, 0.2053], ["Si", 0.625, 0.375, 0.2053], ["Si", 0.875, 0.125, 0.2053], ["Si", 0.625, 0.875, 0.2053], ["Si", 0.875, 0.625, 0.2053], ["Si", 0.0, 0.25, 0.1642], ["Si", 0.25, 0.0, 0.1642], ["Si", 0.0, 0.75, 0.1642], ["Si", 0.25, 0.5, 0.1642], ["Si", 0.5, 0.25, 0.1642], ["Si", 0.75, 0.0, 0.1642], ["Si", 0.5, 0.75, 0.1642], ["Si", 0.75, 0.5, 0.1642], ["Si", 0.125, 0.125, 0.1232], ["Si", 0.375, 0.375, 0.1232], ["Si", 0.125, 0.625, 0.1232], ["Si", 0.375, 0.875, 0.1232], ["Si", 0.625, 0.125, 0.1232], ["Si", 0.875, 0.375, 0.1232], ["Si", 0.625, 0.625, 0.1232], ["Si", 0.875, 0.875, 0.1232], ["Si", 0.0007, 0.0063, 0.0813], ["Si", 0.248, 0.2487, 0.0804], ["Si", 0.0026, 0.4968, 0.0809], ["Si", 0.2555, 0.7486, 0.0806], ["Si", 0.501, 0.9969, 0.0815], ["Si", 0.7578, 0.2468, 0.0801], ["Si", 0.4999, 0.5017, 0.0825], ["Si", 0.7485, 0.7495, 0.0827], ["Si", 0.1221, 0.3717, 0.0362], ["Si", 0.3772, 0.1211, 0.0406], ["Si", 0.1186, 0.8694, 0.044], ["Si", 0.3816, 0.6273, 0.038], ["Si", 0.6314, 0.3794, 0.0432], ["Si", 0.8845, 0.1252, 0.0344], ["Si", 0.622, 0.8698, 0.0401], ["Si", 0.877, 0.6258, 0.0429], ["Si", 0.0446, 0.2168, 0.9901], ["Si", 0.2908, 0.0448, 0.9805], ["Si", 0.9698, 0.7796, 0.0039], ["Si", 0.2725, 0.4808, 0.0006], ["Si", 0.4825, 0.2793, 0.0057], ["Si", 0.7609, 0.9783, 0.0005], ["Si", 0.5346, 0.719, 0.9956], ["Si", 0.744, 0.5131, 0.0018], ["O", 0.3612, 0.6034, 0.8844], ["Ga", 0.8569, 0.6334, 0.5909], ["O", 0.9843, 0.8465, 0.7562], ["O", 0.872, 0.5618, 0.5439], ["O", 0.7665, 0.2713, 0.6493], ["O", 0.7396, 0.8158, 0.4483], ["Ga", 0.2656, 0.9476, 0.6707], ["Ga", 0.2428, 0.9652, 0.5629], ["O", 0.4755, 0.1497, 0.7695], ["O", 0.648, 0.6218, 0.9879], ["O", 0.5576, 0.4931, 0.9238], ["O", 0.9422, 0.7207, 0.6328], ["O", 0.9889, 0.731, 0.4763], ["O", 0.2237, 0.7284, 0.754], ["Ga", 0.8137, 0.2194, 0.7785], ["O", 0.1476, 0.7119, 0.8963], ["Ga", 0.5705, 0.7908, 0.7729], ["Nb", 0.2106, 0.5415, 0.8986], ["O", 0.6273, 0.2053, 0.8979], ["O", 0.6265, 0.9339, 0.7485], ["O", 0.147, 0.4295, 0.8564], ["Ga", 0.5117, 0.6512, 0.9065], ["Ga", 0.9971, 0.5793, 0.5087], ["O", 0.8875, 0.1047, 0.8659], ["O", 0.2416, 0.9029, 0.9755], ["O", 0.484, 0.7219, 0.7307], ["O", 0.0109, 0.526, 0.9111], ["O", 0.3419, 0.9565, 0.7251], ["O", 0.5489, 0.9728, 0.8854], ["O", 0.6543, 0.004, 0.5446], ["O", 0.6994, 0.0097, 0.6262], ["O", 0.8086, 0.4417, 0.9646], ["O", 0.5538, 0.4028, 0.7647], ["O", 0.8493, 0.3657, 0.8731], ["Ga", 0.9824, 0.6926, 0.9145], ["O", 0.2554, 0.1149, 0.6637], ["Ga", 0.1857, 0.8666, 0.9234], ["O", 0.8751, 0.9202, 0.5256], ["O", 0.7344, 0.2141, 0.7296], ["O", 0.3919, 0.0657, 0.9451], ["Ga", 0.4893, 0.291, 0.4612], ["O", 0.7669, 0.5078, 0.7089], ["Ga", 0.0868, 0.7486, 0.7253], ["O", 0.0197, 0.328, 0.712], ["Nb", 0.4165, 0.9789, 0.8533], ["O", 0.49, 0.2098, 0.5118], ["O", 0.2053, 0.8912, 0.6117], ["O", 0.3867, 0.9524, 0.5347], ["Ga", 0.7, 0.4268, 0.6597], ["O", 0.9631, 0.1566, 0.5434], ["O", 0.8618, 0.7567, 0.8847], ["O", 0.3702, 0.5916, 0.6634], ["O", 0.659, 0.6499, 0.7872], ["O", 0.8003, 0.5383, 0.6336], ["Ga", 0.5306, 0.0128, 0.6335], ["O", 0.1049, 0.4675, 0.7756], ["O", 0.7551, 0.7806, 0.5833], ["Ga", 0.4943, 0.0309, 0.7323], ["Ga", 0.2841, 0.8713, 0.7709], ["Ga", 0.2258, 0.3532, 0.7615], ["O", 0.2008, 0.1257, 0.5765], ["O", 0.23, 0.523, 0.9547], ["Ga", 0.8298, 0.6545, 0.6764], ["O", 0.5377, 0.2463, 0.9607], ["O", 0.9649, 0.9917, 0.4572], ["Nb", 0.5136, 0.0452, 0.514], ["Ga", 0.7644, 0.2168, 0.8656], ["O", 0.9509, 0.9765, 0.6041], ["Ga", 0.3809, 0.4223, 0.668], ["Ga", 0.1535, 0.2691, 0.6725], ["Nb", 0.7874, 0.9393, 0.5776], ["O", 0.1309, 0.128, 0.4258], ["O", 0.2411, 0.7276, 0.4559], ["O", 0.3774, 0.3777, 0.9909], ["Ga", 0.8743, 0.8461, 0.475], ["O", 0.5332, 0.37, 0.8524], ["Nb", 0.0675, 0.1024, 0.8041], ["O", 0.2691, 0.3578, 0.7086], ["Ga", 0.3142, 0.1832, 0.614], ["Nb", 0.7684, 0.7177, 0.8397], ["Nb", 0.8311, 0.9062, 0.7472], ["Nb", 0.5112, 0.2854, 0.8012], ["Ga", 0.9086, 0.3982, 0.9238], ["O", 0.1376, 0.9275, 0.5203], ["O", 0.9068, 0.0674, 0.7771], ["O", 0.4878, 0.7503, 0.9499], ["O", 0.1288, 0.6466, 0.5357], ["Nb", 0.505, 0.344, 0.9082], ["O", 0.8501, 0.3653, 0.4252], ["O", 0.8628, 0.8732, 0.9885], ["O", 0.3296, 0.2507, 0.4487], ["O", 0.3895, 0.1494, 0.8487], ["O", 0.6196, 0.6966, 0.8668], ["Nb", 0.7357, 0.1363, 0.6805], ["O", 0.5257, 0.008, 0.4583], ["O", 0.0178, 0.4849, 0.4637], ["Ga", 0.034, 0.1457, 0.5925], ["O", 0.9923, 0.248, 0.9418], ["O", 0.298, 0.9071, 0.8823], ["O", 0.6307, 0.6882, 0.66], ["O", 0.7935, 0.7756, 0.7139], ["O", 0.4348, 0.872, 0.8029], ["O", 0.3319, 0.341, 0.8049], ["O", 0.6412, 0.2319, 0.4428], ["O", 0.2795, 0.3376, 0.6325], ["O", 0.5425, 0.3916, 0.6683], ["O", 0.9604, 0.27, 0.8064], ["O", 0.5587, 0.0919, 0.684], ["Nb", 0.9738, 0.4389, 0.8212], ["O", 0.173, 0.9677, 0.8007], ["O", 0.0372, 0.7313, 0.9639], ["Ga", 0.0478, 0.8521, 0.6299], ["O", 0.8893, 0.5947, 0.8241], ["O", 0.9878, 0.616, 0.7109], ["Ga", 0.0044, 0.0322, 0.5116], ["O", 0.7688, 0.8523, 0.8048], ["O", 0.4526, 0.1068, 0.5979], ["O", 0.4856, 0.4542, 0.4518], ["O", 0.1208, 0.8568, 0.6819], ["O", 0.6937, 0.0262, 0.9604], ["O", 0.1295, 0.1673, 0.8571], ["Ga", 0.6828, 0.5085, 0.7587], ["Ga", 0.0153, 0.1128, 0.9005], ["Ga", 0.147, 0.765, 0.4983], ["O", 0.0539, 0.9628, 0.916], ["O", 0.1659, 0.135, 0.9772], ["O", 0.6851, 0.2154, 0.815], ["O", 0.3734, 0.8817, 0.4175], ["O", 0.6198, 0.6279, 0.4213], ["O", 0.8453, 0.0152, 0.6995], ["Ga", 0.5613, 0.0783, 0.9333], ["O", 0.815, 0.4114, 0.7776], ["O", 0.3296, 0.3492, 0.9008], ["Nb", 0.957, 0.4589, 0.7387], ["Nb", 0.4781, 0.7177, 0.6755], ["Ga", 0.2609, 0.2809, 0.8541], ["O", 0.0301, 0.2271, 0.6385], ["O", 0.4307, 0.8821, 0.6529], ["O", 0.1581, 0.1949, 0.77]]}, "definitions": "The barrier for holes is the channel's valence edge less the insulator's, and that for electrons is the insulator's conduction edge less the channel's. By our own rule, the glass's valence edge passes over one filled level for every 20 anions, which in oxides usually puts it 0.2 to 0.7 eV under the highest, and with nitrogen can put it further. Its conduction edge passes over up to as many empty levels that are spread over fewer than ten atoms.", "notes_on_the_results": {"why_null": "Most of this design's stacks have no gap, so charge can cross their interfaces and pin the line-up. The mean barriers are left null, as are those of each stack with no gap."}, "run_times": ["r²SCAN and HSE06 on the channel's crystal in our DFT code (8 atoms): 26 s on 16 vCPUs (Intel Xeon).", "melt, quench and vibrations of the glass with PET-MAD, 6 runs (112 atoms): 2,828 to 3,188 s each on 4 vCPUs (AMD EPYC).", "r²SCAN relaxation of the glass in our DFT code, 6 runs (112 atoms): 239 to 652 s each on 16 vCPUs (AMD EPYC).", "levels of the glass in our DFT code, once with HSE06 and twice with dielectric-dependent PBE0, 6 runs (112 atoms): 345 to 724 s each on 16 vCPUs (AMD EPYC, Intel Xeon).", "melt and quench of the insulator on the channel with PET-MAD, 10 runs (227 atoms): 725 to 1,385 s each on 16 vCPUs (AMD EPYC, Intel Xeon).", "r²SCAN relaxation of the stack in our DFT code, 10 runs (227 atoms): 119 to 285 s each on 16 vCPUs (AMD EPYC, Intel Xeon)."]}